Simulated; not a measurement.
{"formula": "KNH2", "space_group": "P2_1/m", "property": "one free layer's structure and bands, and the energy to peel it off the crystal", "method": {"name": "r²SCAN+rVV10, with HSE06 for the gap that is marked so", "program": "dft", "known_error": "In our tests its exfoliation energies lay within the wide scatter of measurements for three crystals and 35% under the one measurement for a fourth, the gaps of 11 monolayers were on average a fifth narrower than tunnelling spectra give on a substrate (which itself narrows them), and the ionisation energies of three dichalcogenides were within 0.15 eV of the usual values on a substrate, so that with the narrow gaps their affinities came out 0.4 to 0.6 eV too large, while wide-gap BN's ionisation energy was 1.5 eV too small. Those tests were all without HSE06."}, "notes": ["The layers touch through hydrogen atoms and may be held by hydrogen bonds, which hold none of the crystals in our tests.", "The layer's values leave out spin–orbit coupling.", "The shortest contact between the crystal's layers is H–H.", "The layer was relaxed with about 14 Å of vacuum between its images, keeping its symmetry, and wasn't tested for distortions or unstable vibrations. Its cell is converged to about 0.3% by its stress, with any steps made between relaxations in fixed cells.", "The space group and the ground state are the bulk crystal's, as are the sizes of the errors in the later notes, though their warnings about the method hold for the layer too.", "The remaining notes are on the crystal's structure and ground state.", "The gap in r²SCAN+rVV10 is typically 20 to 30% too narrow, by our tests."], "caution": "Some of these results are doubtful; see the notes after them.", "values": {"exfoliation_energy_meV_per_Å2": 20.6, "exfoliation_energy_meV_per_atom": 43, "layer_band_gap_eV": 2.82, "layer_gap_is_direct": true, "layer_valence_top_at": "Γ", "layer_conduction_bottom_at": "Γ", "layer_band_gap_hse06_eV": 3.51, "layer_ionisation_energy_eV": 4.09, "layer_electron_affinity_eV": 1.27, "layer_magnetic_order": "none", "layer_thickness_between_outermost_nuclei_Å": 4.57, "layer_strain_when_freed_percent": {"least": -1.1, "greatest": -0.1}, "layer_spacing_in_the_crystal_Å": 6.07, "shortest_contact_between_layers_Å": 2.25}, "structure": {"free_layer": {"layer_group_in_its_standard_setting": "pmmn", "cell": {"a": 3.668, "b": 4.502, "gamma": 90.0}, "columns": ["element", "x", "y", "height_Å"], "atoms": [["K", 0.25, 0.25, -1.153], ["K", 0.75, 0.75, 1.153], ["N", 0.75, 0.75, -1.622], ["N", 0.25, 0.25, 1.622], ["H", 0.5375, 0.75, -2.287], ["H", 0.9625, 0.75, -2.287], ["H", 0.0375, 0.25, 2.287], ["H", 0.4625, 0.25, 2.287]], "relaxed_in": "r²SCAN+rVV10"}, "bulk_crystal": {"cell": {"a": 4.508, "b": 3.71, "c": 6.1, "beta": 95.49}, "sites": [["K", "2e", 0.2229, 0.25, 0.3088], ["N", "2e", 0.275, 0.25, 0.7665], ["H", "4f", 0.3028, 0.0377, 0.874]], "relaxed_in": "r²SCAN+rVV10", "starting_structure": "a measured one from the Crystallography Open Database"}}, "ground_state": {"method": "r²SCAN+rVV10", "program": "dft", "energy_above_hull_meV_per_atom": 0, "magnetic_order": "none"}, "notes_on_the_results": {"notes": ["Where the edges lie is less sure than the gap, since other valleys may come close.", "In HSE06, by the DFT code, at the same positions and without spin–orbit coupling, the layer's gap is 3.51 eV, direct or nearly so. The crystal's gap in HSE06 is 3.68 eV.", "The lowest empty level lies so near the vacuum's that it may be a diffuse state, which spreads out from the layer's faces. Its depth, and so the gap and the affinity, can depend much on the functional.", "The remaining notes are on the crystal's structure and ground state.", "Learned potentials relaxed some other structures of this formula and put them higher, and DFT didn't calculate them, so one may still be lower."]}, "run_times": {"this_property": ["r²SCAN+rVV10 single point, 14 runs (8 atoms): from 4 s (30 k-points, cell with vacuum) to 7 s (150 k-points) on 4 vCPUs (AMD EPYC), summing to 82 s.", "r²SCAN+rVV10 relaxation in a fixed cell, 4 runs (8 atoms, 30 k-points, cell with vacuum): from 5 s to 8 s (both of those: 4 steps) on 4 vCPUs (AMD EPYC), summing to 25 s.", "r²SCAN+rVV10 relaxation in a fixed cell, 4 runs (8 atoms, 150 k-points): from 5 s (6 steps) to 7 s (5 steps) on 16 vCPUs (AMD EPYC), summing to 23 s.", "r²SCAN+rVV10 single point with band energies (8 atoms, 30 k-points, bands at 69 k-points, cell with vacuum): 6 s on 16 vCPUs (AMD EPYC).", "r²SCAN+rVV10 single point with band energies (8 atoms, 30 k-points, bands at 9 k-points, cell with vacuum): 8 s on 4 vCPUs (AMD EPYC).", "HSE06 single point with band energies, 2 runs (8 atoms): 8 s (30 k-points, bands at 1 k-point) and 9 s (90 k-points, bands at 3 k-points) on 16 vCPUs (AMD EPYC).", "Together these used 20 vCPU-minutes."]}}